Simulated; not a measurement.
{"formula": "ZnSb2O6", "space_group": "P4_2/mnm", "property": "the band gap as a Kohn–Sham gap plus an explicit derivative discontinuity", "method": {"name": "the GLLB-SC potential, starting from the crystal as relaxed in r²SCAN", "program": "GPAW 26.7.0", "run_in": "GLLB-SC", "in_general": "Kuisma and colleagues' potential (2010) models exact exchange, and jumps when an electron is added. It runs self-consistently on the ground state's structure, in any antiferromagnetic order, without spin–orbit coupling. Against measured gaps (Tran and Blaha's list, 2017), at measured cells, ours err by 0.35 eV without bias for 29 common s–p semiconductors. They average 0.8 eV too high for 19 wide-gap insulators, and 0.9 too low for four copper(I) compounds. GPAW gives the levels and the discontinuity, and our own scripts find the band edges. Any check in JDFTx uses pseudopotentials from an atomic solver of our own, since it can't read GPAW's files."}, "values": {"band_gap_in_GLLB-SC_in_eV": 2.77, "excess_of_the_least_direct_gap_over_the_band_gap_in_GLLB-SC_in_eV": 0.1}, "structure": {"cell": {"a": 4.682, "c": 9.294}, "sites": [["Zn", "2a", 0, 0, 0], ["Sb", "4e", 0, 0, 0.3322], ["O", "4f", 0.3111, 0.3111, 0], ["O", "8j", 0.3007, 0.3007, 0.3267]], "relaxed_in": "r²SCAN", "starting_structure": "a measured one from the Crystallography Open Database"}, "notes_on_the_results": {"notes": ["Band gap in GLLB-SC, by GPAW, on the structure that r²SCAN gave: 2.77 eV, indirect, from a point near k = (0.43, 0, 0) to Γ. The least direct gap is 2.87 eV, at Γ. Here k is in the reciprocal axes of the conventional cell.", "The Kohn–Sham levels lie 2.02 eV apart, and the derivative discontinuity raises the empty ones by 0.75 eV.", "Band gap in r²SCAN itself, by our DFT code in the ground state: 1.65 eV, indirect, from a point near k = (0.43, 0, 0) to Γ."]}, "run_times": {"this_calculation": ["GPAW, GLLB-SC ground state and band-edge search (18 atoms, 75 k-points): 4.6 min on 16 vCPUs (Intel Xeon)."]}}